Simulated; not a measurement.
{"formula": "Ba2PdP", "space_group": "P2_1/m", "property": "electric field gradients and quadrupole couplings", "method": {"name": "r²SCAN+rVV10", "program": "dft", "known_error": "In our tests on 74 crystals, 83 quadrupole couplings of various elements lay typically 10% from the measured ones, and within 25% four times in five, though small ones can be far off."}, "notes": ["The gradients are for atoms at rest. Vzz is the tensor's principal value of largest size. A coupling is the size of eQVzz/h, for the isotope's tabulated quadrupole moment Q (Stone, IAEA, INDC(NDS)-0833, 2021). A site's number counts its element's sites in the structure's order."], "caution": "Some of these results are doubtful; see the notes after them.", "values": {"sites": {"Ba1": {"Vzz_1e21_V_per_m2": -6.69, "asymmetry": 0.3, "Vzz_axis": "towards a neighbouring P", "isotope": "137Ba", "quadrupole_coupling_size_MHz": 38.2, "highest_NQR_line_MHz": 19.4}, "Ba2": {"Vzz_1e21_V_per_m2": -6.29, "asymmetry": 0.82, "Vzz_axis": "at 47° to its shortest bond (to Pd)", "isotope": "137Ba", "quadrupole_coupling_size_MHz": 35.9, "highest_NQR_line_MHz": 19.8}, "Pd": {"Vzz_1e21_V_per_m2": null}, "P": {"Vzz_1e21_V_per_m2": -3.11, "asymmetry": 0.51}}}, "structure": {"cell": {"a": 6.246, "b": 4.536, "c": 8.859, "beta": 107.85}, "sites": [["Ba", "2e", 0.2076, 0.25, 0.4172], ["Ba", "2e", 0.7105, 0.25, 0.9366], ["Pd", "2e", 0.2047, 0.25, 0.765], ["P", "2e", 0.6606, 0.25, 0.2866]], "relaxed_in": "r²SCAN+rVV10", "starting_structure": "a calculated one from the Alexandria database"}, "ground_state": {"method": "r²SCAN+rVV10", "program": "dft", "energy_above_hull_meV_per_atom": 138, "magnetic_order": "none"}, "notes_on_the_results": {"notes": ["In 10²¹ V/m², Vzz comes out as −16.6 (asymmetry 0.94) at Pd. That isn't given as a value, since it's what is left of large parts that cancel, on which our codes have disagreed.", "At P, a coarser mesh of k-points may change the gradient by up to a quarter, or by 0.04 × 10²¹ V/m² where it is small.", "Where the asymmetry is near 1, Vzz's sign and axis say little."]}, "run_times": {"this_property": ["r²SCAN+rVV10 single point with electric field gradients, 2 runs (8 atoms): 17 s (792 k-points) and 25 s (1,680 k-points) on 16 vCPUs (AMD EPYC)."]}}